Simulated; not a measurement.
{"formula": "Sr3PdIn3Ge2", "space_group": "P-62m", "property": "electric field gradients and quadrupole couplings", "method": {"name": "r²SCAN", "program": "dft", "known_error": "In our tests on 74 crystals, 83 quadrupole couplings of various elements lay typically 10% from the measured ones, and within 25% four times in five, though small ones can be far off."}, "notes": ["The gradients are for atoms at rest. Vzz is the tensor's principal value of largest size. A coupling is the size of eQVzz/h, for the isotope's tabulated quadrupole moment Q (Stone, IAEA, INDC(NDS)-0833, 2021).", "Spin–orbit coupling is left out, which can move the gradients at and beside In. In our tests it moved some heavy elements' by next to nothing, and Bi's in Bi₂Se₃ by over half."], "caution": "Some of these results are doubtful; see the notes after them.", "values": {"sites": {"Sr": {"Vzz_1e21_V_per_m2": -1.39, "asymmetry": 0.81, "isotope": "87Sr", "quadrupole_coupling_size_MHz": 10.2, "highest_NQR_line_MHz": 1.61}, "Pd": {"Vzz_1e21_V_per_m2": null}, "In": {"Vzz_1e21_V_per_m2": -9.83, "asymmetry": 0.17, "Vzz_axis": "along c", "isotope": "115In", "quadrupole_coupling_size_MHz": 184, "highest_NQR_line_MHz": 30.5}, "Ge": {"Vzz_1e21_V_per_m2": -17.3, "asymmetry": 0.0, "isotope": "73Ge", "quadrupole_coupling_size_MHz": 81.8, "highest_NQR_line_MHz": 13.6}}}, "structure": {"cell": {"a": 7.551, "c": 4.66}, "sites": [["Sr", "3f", 0.4171, 0, 0], ["Pd", "1a", 0, 0, 0], ["In", "3g", 0.7619, 0, 0.5], ["Ge", "2d", "1/3", "2/3", 0.5]], "relaxed_in": "r²SCAN", "starting_structure": "a calculated one from the Alexandria database"}, "ground_state": {"method": "r²SCAN", "program": "dft", "energy_above_hull_meV_per_atom": 33, "magnetic_order": "none"}, "notes_on_the_results": {"notes": ["In 10²¹ V/m², Vzz comes out as +0.07 (asymmetry 0.00) at Pd. That isn't given as a value, since it changes much with the k-points.", "By Löwdin's projections, In's p orbital along the axis of Vzz holds 0.82 electrons, and the two across it 0.61 each on average. These counts move charge from anions to cations, so they compare only between sites with like neighbours, and to about 0.03 electron. In our tests such counts followed large changes of a gradient, but not always those of about 10%.", "At Sr and Ge, a coarser mesh of k-points may change the gradient by up to a quarter, or by 0.04 × 10²¹ V/m² where it is small.", "Where the asymmetry is near 1, Vzz's sign and axis say little."]}, "run_times": {"this_property": ["r²SCAN single point with electric field gradients (9 atoms, 2,178 k-points): 20 s on 16 vCPUs (AMD EPYC).", "r²SCAN single point with electric field gradients (9 atoms, 1,134 k-points): 41 s on 4 vCPUs (AMD EPYC).", "r²SCAN single point (9 atoms, 539 k-points): 39 s on 4 vCPUs (AMD EPYC).", "Together these used 11 vCPU-minutes."]}}